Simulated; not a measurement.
{"formula": "In2Te3", "space_group": "I4_1md", "property": "surface energy and band edges", "of": {"face": "(2 1 1)", "terminations": ["half a plane of Te, with 2 In at 0.83 Å beneath it as cut", "half a plane of Te, with In at 0.77 Å beneath it as cut"]}, "method": {"name": "r²SCAN+rVV10 on a slab", "program": "dft"}, "notes": ["The cut leaves half of one plane on each side, and a face that ends in a whole plane can have very different values.", "The cut breaks 4.7 In–Te (2.75 to 2.85 Å) bonds per nm², for the two new faces together.", "The slab's two sides differ, so its energy and stress are their means, and any pair of numbers is in the order of the terminations.", "The slab is bare and stoichiometric. A learned potential (PET-OMat) chose its cut.", "The values leave out spin–orbit coupling.", "The remaining notes are on the crystal's structure and ground state.", "The gap in r²SCAN+rVV10 is typically 20 to 30% too narrow, by our tests.", "With spin–orbit coupling a gap in r²SCAN+rVV10 is usually too narrow, so it needn't be nearer the real one than the gap without."], "caution": "Some of these results are doubtful; see the notes after them.", "structure": {"cell": {"a": 8.071, "c": 12.424}, "sites": [["In", "8b", 0, 0.2342, 0], ["Te", "4a", 0, 0, 0.6119], ["Te", "8b", 0, 0.2385, 0.2251]], "relaxed_in": "r²SCAN+rVV10", "starting_structure": "a calculated one from the Alexandria database", "slab": {"atoms": 120, "thickness_A": 20.8, "surface_cell": {"a": 14.19, "b": 16.87, "gamma": 77.2}}}, "values": {"mean_surface_energy_J_per_m2": null, "ionisation_energy_eV": null, "electron_affinity_eV": null}, "ground_state": {"method": "r²SCAN+rVV10", "program": "dft", "energy_above_hull_meV_per_atom": 39, "magnetic_order": "none"}, "notes_on_the_results": {"notes": ["As cut, the slab has an electric field inside, from a polar cut or from charge that passes between its sides, and it wasn't relaxed. Another termination of this face needn't have one. Such a field tilts a slab's levels, and makes its energy depend on its thickness. So its figures are unreliable, and none is given as a value.", "The remaining notes are on the crystal's structure and ground state.", "The crystal lies 39 meV per atom above another structure of this formula, one from our own calculations in space group Cc."], "on_the_method": {"known_error": "None applies, since it gives no value."}}, "run_times": {"this_property": ["The learned potential PET-OMat, first guess at the structure, which DFT may not use (10 atoms): 11 s on 4 vCPUs (AMD EPYC).", "The learned potential PET-OMat, screening and relaxations of candidate slabs, 3 runs (at most 128 atoms): from 73 s (1 face) to 7.0 min (12 faces) on 16 vCPUs (AMD EPYC), summing to 9.8 min.", "r²SCAN+rVV10 single point, 20 runs: from 15 s (20 atoms, 24 k-points) to 13 min (120 atoms, 16 k-points, cell with vacuum) on 16 vCPUs (AMD EPYC), summing to 54 min.", "r²SCAN+rVV10 single point, 3 runs (10 atoms): from 18 s (45 k-points) to 23 s (42 k-points) on 4 vCPUs (AMD EPYC), summing to 60 s.", "r²SCAN+rVV10 relaxation in a fixed cell, 6 runs (cell with vacuum): from 57 s (40 atoms, 4 k-points, 9 steps) to 8.8 min (60 atoms, 6 k-points, 21 steps) on 16 vCPUs (AMD EPYC), summing to 22 min.", "r²SCAN+rVV10 single point with band energies, 2 runs (cell with vacuum): 88 s (40 atoms, 9 k-points, bands at 20 k-points) and 5.9 min (60 atoms, 28 k-points, bands at 17 k-points) on 16 vCPUs (AMD EPYC).", "r²SCAN+rVV10 single point with band energies, 2 runs (10 atoms, bands at 1 k-point): 10 s (16 k-points) and 15 s (75 k-points) on 4 vCPUs (AMD EPYC).", "HSE06 single point with band energies (10 atoms, 75 k-points, bands at 1 k-point): 29 s on 16 vCPUs (AMD EPYC).", "Together these used 25 vCPU-hours.", "These runs were for 5 cuts of its faces together."]}}